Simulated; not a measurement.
{"material": "amorphous B₆₉P₂₃Sr₈ oxide", "family": "silicate glasses and oxynitrides", "design": {"base": "B", "second": "P", "second_percent": 23, "third": "Sr", "third_percent": 8, "fourth": null, "fourth_percent": 0, "nitrogen": 0}, "nominal_atomic_percent": {"B": 25.65, "O": 62.83, "P": 8.55, "Sr": 2.97}, "method": "One cell of this glass, which learned potentials quenched from the melt and DFT then relaxed. One cell's values scatter about the glass's. Springs kept the hot anions from pairing. So fast a quench leaves more disorder than a real glass has, and the composition may really crystallise or unmix. VASP then calculated the cells in r²SCAN+rVV10 at one k-point, without spin. A cell counts as relaxed if no force is over 0.15 eV/Å. A learned potential proposes how the ions follow a strain or a field, and directions in which it slides are pinned. That can leave one cell's modulus a fifth too high. The moduli are Voigt's averages, an upper bound. Neighbours are counted within 1.32 times the cation's usual distance to its three nearest anions, and their means are over the cations. The mean bond length averages each kind of bond's median. The formation energy is from the elements' crystals and molecules, whose runs had their own cutoff and k-meshes, with no correction. The electrons' responses are plain r²SCAN's. The spectrum is of independent electrons on a finer mesh, with the empty bands raised by HSE06's shift. Tauc's line is fitted where α is 30,000 to 200,000 per cm, and no gap is given where it ends well below the cells' lowest transitions. The index is at 633 nm, from ε∞ in a finite field, with that spectrum's dispersion.", "check_against_measurements": {"summary": "Against measurements on dense films and bulk glasses of oxides and oxynitrides, this method's mean error, and its root-mean-square error in a change, were: density 1% low and 5% (45 cases); Young's modulus 18% low and 21% (29 cases); index 1% high and 3% (34 cases); dielectric constant κ 3% low and 37% (76 cases); Tauc gap 13% low and 23% (31 cases, and 1 with no value). Over amorphous materials of all sorts, they were 1% high and 2% for 50 bond lengths, and 1% high and 13% for 53 coordination numbers. No formation energy or thermal conductivity was compared.", "properties": {"density": {"bar": "met", "least_change_taken_as_resolved": "12%"}, "Young's modulus": {"bar": "missed, with an error in a change of 21% (23% among films), against a bar of 11% and 64% for predicting no change", "least_change_taken_as_resolved": "26%"}, "refractive index": {"bar": "missed, with an error in a change of 4.1% among films, against a bar of 3.5% and 19% for predicting no change", "least_change_taken_as_resolved": "7%"}, "dielectric constant κ": {"bar": "missed, with an error in a change of 37% (45% among films), against a bar of 15% and 90% for predicting no change", "least_change_taken_as_resolved": "57%"}, "Tauc gap": {"bar": "missed, with an error in a change of 23%, against a bar of 9% and 39% for predicting no change", "least_change_taken_as_resolved": "26%"}, "mean bond length": {"bar": "missed, with an error in a change of 2.7% among films, against a bar of 2% and 22% for predicting no change", "least_change_taken_as_resolved": "4%"}, "mean coordination number": {"bar": "missed, with an error in a change of 13% (15% among films), against a bar of 10% and 69% for predicting no change", "least_change_taken_as_resolved": "17%"}}}, "atoms_in_the_cell": {"B": 26, "O": 62, "P": 8, "Sr": 3}, "density_g_per_cm3": 2.442, "youngs_modulus_gpa": 42.534, "mean_coordination": 3.784, "mean_bond_length_angstrom": 1.635, "formation_energy_ev_per_atom": -2.559, "static_dielectric_constant": 4.897, "refractive_index": 1.528, "tauc_gap_ev": 7.396, "bulk_modulus_gpa": 27.1, "shear_modulus_gpa": 17.173, "electronic_dielectric_constant": 2.309, "hse06_gap_between_levels_at_gamma_ev": 6.361, "failures": [], "structure_from_the_learned_potential": {"cubic_cell_side_angstrom": 10.673, "positions_angstrom": {"B": [[2.044, 4.064, 2.08], [9.988, 4.759, 5.003], [6.079, 0.709, 0.073], [8.044, 7.158, 7.788], [6.426, 5.594, 6.683], [10.003, 9.011, 10.388], [0.041, 6.757, 9.723], [4.263, 9.597, 0.091], [4.251, 7.453, 9.651], [9.716, 7.103, 5.958], [1.45, 1.911, 6.197], [9.214, 4.798, 10.011], [5.378, 3.118, 10.485], [8.437, 4.417, 1.807], [7.25, 9.106, 3.673], [8.727, 0.362, 0.781], [1.414, 10.47, 3.527], [1.814, 2.341, 3.843], [10.553, 3.841, 2.9], [10.134, 2.329, 4.899], [3.112, 3.038, 9.472], [6.579, 7.825, 9.571], [6.477, 7.174, 4.971], [1.16, 2.074, 8.582], [0.445, 8.69, 8.318], [6.991, 9.242, 0.995]], "O": [[4.944, 0.017, 10.389], [2.603, 3.353, 3.091], [6.115, 9.86, 4.262], [9.0, 3.585, 9.33], [3.979, 2.708, 10.415], [8.088, 1.407, 8.412], [9.654, 3.529, 5.469], [5.448, 7.261, 9.039], [5.406, 7.853, 5.573], [8.52, 9.778, 4.085], [10.5, 1.734, 8.625], [5.19, 2.505, 6.832], [6.736, 9.646, 6.702], [7.367, 7.758, 4.192], [7.102, 9.06, 2.268], [10.666, 4.974, 3.849], [2.288, 7.516, 1.204], [6.244, 2.001, 0.128], [4.935, 5.293, 2.957], [9.22, 3.601, 2.521], [8.566, 0.765, 2.157], [4.325, 10.16, 5.946], [1.777, 2.705, 9.606], [7.257, 4.838, 2.361], [8.997, 1.442, 4.501], [5.537, 4.188, 0.755], [0.749, 4.031, 1.788], [0.808, 9.302, 7.109], [0.691, 7.41, 8.582], [10.222, 7.716, 0.005], [3.506, 3.728, 8.306], [2.826, 5.019, 1.352], [8.962, 7.739, 6.937], [3.746, 8.702, 9.864], [1.891, 1.747, 7.481], [1.122, 5.901, 10.405], [2.179, 0.99, 3.468], [9.42, 9.823, 0.629], [9.759, 5.787, 9.264], [6.528, 5.85, 5.346], [7.342, 6.006, 7.578], [2.283, 7.546, 5.961], [3.52, 7.835, 3.382], [10.666, 10.66, 3.239], [4.044, 9.361, 1.444], [10.577, 7.939, 5.244], [9.135, 1.512, 0.047], [8.789, 4.967, 0.596], [3.577, 6.322, 10.084], [1.572, 9.766, 4.848], [6.474, 8.288, 0.173], [0.352, 2.606, 3.714], [5.249, 4.963, 7.073], [1.815, 9.519, 2.454], [9.601, 5.799, 5.824], [0.188, 1.518, 5.866], [7.751, 7.906, 8.898], [2.248, 2.524, 5.27], [10.403, 9.532, 9.142], [7.208, 10.557, 0.395], [5.846, 3.598, 9.109], [5.728, 2.881, 2.952]], "P": [[1.258, 8.585, 5.752], [2.409, 6.166, 0.431], [5.612, 9.461, 5.726], [9.099, 2.054, 9.279], [5.008, 3.58, 7.833], [9.216, 0.326, 3.457], [2.956, 8.551, 2.24], [5.795, 4.244, 2.31]], "Sr": [[3.635, 5.863, 4.802], [8.972, 10.518, 6.815], [4.597, 1.542, 4.578]]}}, "structure_relaxed_by_dft": {"cubic_cell_side_angstrom": 10.665, "positions_angstrom": {"B": [[2.06, 4.048, 2.074], [9.974, 4.766, 4.983], [6.072, 0.712, 0.055], [8.052, 7.146, 7.794], [6.442, 5.569, 6.688], [9.986, 9.0, 10.382], [0.047, 6.747, 9.715], [4.244, 9.598, 0.059], [4.236, 7.446, 9.616], [9.705, 7.117, 5.939], [1.453, 1.884, 6.205], [9.184, 4.799, 9.994], [5.379, 3.132, 10.505], [8.427, 4.42, 1.808], [7.243, 9.098, 3.671], [8.703, 0.361, 0.776], [1.408, 10.459, 3.503], [1.824, 2.322, 3.833], [10.551, 3.83, 2.885], [10.129, 2.331, 4.898], [3.109, 3.038, 9.48], [6.569, 7.813, 9.565], [6.492, 7.162, 4.972], [1.152, 2.067, 8.589], [0.44, 8.682, 8.303], [6.978, 9.232, 0.993]], "O": [[4.947, 0.015, 10.352], [2.615, 3.345, 3.095], [6.107, 9.849, 4.271], [8.971, 3.58, 9.32], [3.973, 2.736, 10.439], [8.071, 1.402, 8.415], [9.645, 3.535, 5.459], [5.44, 7.259, 9.016], [5.418, 7.845, 5.584], [8.51, 9.782, 4.083], [10.481, 1.745, 8.63], [5.211, 2.47, 6.868], [6.724, 9.647, 6.709], [7.376, 7.751, 4.19], [7.087, 9.072, 2.27], [10.652, 4.972, 3.825], [2.314, 7.495, 1.203], [6.239, 2.005, 0.142], [4.935, 5.302, 2.975], [9.218, 3.589, 2.502], [8.55, 0.767, 2.156], [4.314, 10.142, 5.944], [1.773, 2.704, 9.611], [7.258, 4.838, 2.398], [8.997, 1.443, 4.491], [5.551, 4.203, 0.78], [0.764, 4.005, 1.774], [0.808, 9.303, 7.096], [0.703, 7.403, 8.572], [10.221, 7.707, 0.004], [3.51, 3.71, 8.301], [2.833, 5.012, 1.343], [8.956, 7.743, 6.931], [3.725, 8.691, 9.833], [1.888, 1.719, 7.492], [1.122, 5.892, 10.402], [2.181, 0.977, 3.429], [9.403, 9.814, 0.63], [9.748, 5.784, 9.252], [6.534, 5.841, 5.352], [7.354, 5.987, 7.586], [2.277, 7.557, 5.948], [3.554, 7.852, 3.365], [10.65, 10.655, 3.23], [4.014, 9.374, 1.413], [10.57, 7.953, 5.231], [9.122, 1.514, 0.043], [8.746, 4.96, 0.586], [3.569, 6.313, 10.064], [1.565, 9.773, 4.839], [6.454, 8.281, 0.173], [0.36, 2.601, 3.716], [5.263, 4.926, 7.065], [1.795, 9.479, 2.451], [9.582, 5.812, 5.792], [0.179, 1.52, 5.876], [7.75, 7.894, 8.902], [2.259, 2.478, 5.268], [10.37, 9.518, 9.121], [7.202, 10.55, 0.385], [5.839, 3.615, 9.123], [5.725, 2.894, 2.965]], "P": [[1.255, 8.597, 5.739], [2.413, 6.153, 0.423], [5.605, 9.453, 5.733], [9.079, 2.058, 9.275], [5.014, 3.562, 7.844], [9.206, 0.329, 3.447], [2.96, 8.548, 2.227], [5.799, 4.258, 2.332]], "Sr": [[3.659, 5.907, 4.825], [8.956, 10.52, 6.813], [4.595, 1.555, 4.591]]}}, "run_times": ["melt and quench on the learned potential PET-MAD-S 1.6 (with VASP's single points, to correct its pressure), 6 runs (99 to 100 atoms): 6,708 to 10,447 s each on 4 vCPUs (AMD EPYC).", "r²SCAN+rVV10 relaxation in VASP, 6 runs (99 to 100 atoms): 218 to 578 s each on 16 vCPUs (AMD EPYC).", "r²SCAN response to a field in VASP, 4 runs (99 to 100 atoms): 1,198 to 1,884 s each on 16 vCPUs (AMD EPYC).", "r²SCAN response to a field in VASP (again, by damped steps, as the Born charges had missed their sum rule), 2 runs (99 to 100 atoms): 1,043 to 1,877 s each on 16 vCPUs (AMD EPYC, Intel Xeon).", "r²SCAN+rVV10 force constants in VASP, 4 runs (99 to 100 atoms): 675 to 942 s each on 16 vCPUs (AMD EPYC).", "r²SCAN+rVV10 elastic constants in VASP, 5 runs (99 to 100 atoms): 787 to 1,000 s each on 16 vCPUs (AMD EPYC).", "HSE06 levels in VASP, 4 runs (99 to 100 atoms): 121 to 187 s each on 16 vCPUs (AMD EPYC).", "r²SCAN optical spectrum in VASP, 4 runs (99 to 100 atoms): 360 to 721 s each on 16 vCPUs (AMD EPYC).", "r²SCAN+rVV10 elastic constants in VASP, with no result: 819 s on 16 vCPUs (AMD EPYC)."]}